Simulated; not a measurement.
{"formula": "Ta2VSi2", "space_group": "P4/mbm", "property": "relaxed structure and formation energy", "method": {"name": "r²SCAN", "program": "dft", "known_error": "On magnetic metals in our tests, it missed measured formation enthalpies by 0.08 eV per atom and volumes by 2% on average. Its competing phases and elements may have used any of our builds. Put on one zero, their energies agreed within 0.13 meV per atom in nine of ten, but about one magnetic run in fifty ended in another state."}, "notes": ["A learned potential took the relaxation's first steps, and DFT finished it. No distortion of lower symmetry was looked for, except any that an order of spins or orbitals brings, so the crystal may be unstable against one.", "The values with spin–orbit coupling rest on a further run, with no atom moved and the spins started along c. All the others leave it out.", "The hull is built from a list of measured and predicted phases of these elements, in the same method. Most of those were relaxed by a learned potential and then loosely by DFT, which in a few left the potential's cell as it was.", "In our tests the cohesive energies of 22 transition metals missed by 0.4 eV per atom on average, and a compound carries its elements' errors in proportion.", "The states at the Fermi level are averaged over about 0.1 eV.", "The formation energy is relative to bcc Ta, bcc V and diamond Si.", "Our list of phases has no other structure of this formula, so none was compared.", "r²SCAN can give a metal moments that are too large, or that the real one lacks, and can choose the wrong order."], "values": {"formation_energy_eV_per_atom": -0.594, "energy_above_hull_meV_per_atom": 67, "cohesive_energy_eV_per_atom": 6.58, "band_gap_eV": 0.0, "states_at_fermi_level_per_eV_per_atom": 0.41, "unenhanced_sommerfeld_coefficient_mJ_per_K2_per_mol_of_atoms": 0.98, "density_g_per_cm3": 10.5, "volume_Å3_per_atom": 14.84, "magnetic_order": "ferromagnetic", "kind_of_order_is_decided_in_this_method": true, "net_moment_μB_per_formula_unit": 0.83, "formation_energy_with_spin_orbit_eV_per_atom": -0.592, "band_gap_with_spin_orbit_eV": 0.0, "states_at_fermi_level_with_spin_orbit_per_eV_per_atom": 0.44, "dimensions_of_bonding": 3, "is_polar": false, "nearest_neighbours_Å": {"Si–Si": 2.38, "Ta–Si": 2.54, "V–Si": 2.54}, "neighbours": {"Ta": "6 Si (2 at 2.54 and 4 at 2.65 Å), 4 V at 2.98 Å and 5 Ta (1 at 3.14 and 4 at 3.40 Å)", "V": "4 Si at 2.54 Å and 8 Ta at 2.98 Å [distorted cuboctahedron]", "Si": "1 Si at 2.38 Å, 6 Ta (2 at 2.54 and 4 at 2.65 Å) and 2 V at 2.54 Å"}, "shortest_distances_of_other_pairs_Å": {"V–V": 3.54}, "lowest_mixture_of_other_formulas": [{"formula": "Ta4VSi3", "space_group": "I4/mcm", "share_of_atoms": 0.8, "formation_energy_eV_per_atom": -0.688, "structure_is_from": "our own calculations"}, {"formula": "V5Si3", "space_group": "I4/mcm", "share_of_atoms": 0.114, "formation_energy_eV_per_atom": -0.622, "structure_is_from": "the Materials Project"}, {"formula": "VSi2", "space_group": "P6_222", "share_of_atoms": 0.086, "formation_energy_eV_per_atom": -0.464, "structure_is_from": "the Materials Project"}], "energy_above_that_mixture_meV_per_atom": 67}, "structure": {"cell": {"a": 6.479, "c": 3.535}, "sites": [["Ta", "4g", 0.1715, 0.6715, 0], ["V", "2b", 0, 0, 0.5], ["Si", "4h", 0.3699, 0.8699, 0.5]], "relaxed_in": "r²SCAN", "before_relaxation": {"source": "a calculated one from the Alexandria database", "space_group": "P4/mbm", "cell": {"a": 6.485, "c": 3.58}, "sites": [["Ta", "4g", 0.1712, 0.6712, 0], ["V", "2b", 0, 0, 0.5], ["Si", "4h", 0.3687, 0.8687, 0.5]]}}, "run_times": {"relaxation_and_ground_state": ["The learned potential PET-OMat, first guess at the structure, which DFT may not use (10 atoms): 9 s on 4 vCPUs (Intel Xeon).", "r²SCAN single point, 8 runs (10 atoms): from 9 s (216 k-points, light settings) to 39 s (576 k-points, spin-polarised) on 4 vCPUs (Intel Xeon), summing to 2.3 min.", "r²SCAN relaxation (10 atoms, 252 k-points, spin-polarised, 5 steps): 14 s on 16 vCPUs (Intel Xeon).", "r²SCAN relaxation (10 atoms, 252 k-points, 5 steps): 16 s on 4 vCPUs (Intel Xeon).", "r²SCAN single point, 3 runs (spin-polarised, light settings): from 66 s (20 atoms, 108 k-points) to 80 s (10 atoms, 216 k-points) on 4 vCPUs (Intel Xeon), summing to 3.6 min.", "r²SCAN single point, 5 runs (spin-polarised, light settings): from 42 s (20 atoms, 112 k-points) to 93 s (40 atoms, 64 k-points) on 16 vCPUs (Intel Xeon), summing to 5.9 min.", "r²SCAN single point with band energies (10 atoms, 576 k-points, bands at 158 k-points, spin-polarised): 17 s on 16 vCPUs (Intel Xeon).", "r²SCAN single point with density of states (10 atoms, 128 k-points, 1,024-point k-mesh for the density of states, spin-polarised): 17 s on 16 vCPUs (Intel Xeon).", "r²SCAN+SOC single point with density of states (10 atoms, 128 k-points, 1,024-point k-mesh for the density of states): 39 s on 16 vCPUs (Intel Xeon).", "Together these used 2.4 vCPU-hours."]}}